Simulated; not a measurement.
{"formula": "Mg4Pd7Pt", "space_group": "P-1", "property": "Bader charges", "method": {"name": "r²SCAN, with Bader's analysis of the density", "program": "our DFT code", "known_error": "In our tests on over 100 crystals, our DFT code's and VASP's mean charges of an element differed by 0.01 e in the median, and by about 0.3 e at most, in perchlorates, where our DFT code's match a calculation with all the electrons."}, "notes": ["Sites are numbered by element in the order of the structure's list, and are given only where an element's atoms differ by 0.05 e or more.", "A Bader charge is not an oxidation state: in a salt it's usually smaller, and in an alloy it also counts how the atoms share the space.", "Our own script averages the atoms' charges, and gives any maximum of the density on a bond between two like atoms of a non-metal or metalloid to those atoms.", "Electrons between the atoms, as in an electride, count as an atom's unless the density has a maximum there.", "The values leave out spin–orbit coupling."], "values": {"mean_charges_e": {"Mg": 1.59, "Pd": -0.77, "Pt": -0.99}, "charges_of_unlike_sites_e": {"Pd1": -0.58, "Pd2": -0.83, "Pd3": -0.64, "Pd4": -0.92}, "mean_basin_volumes_Å3": {"Mg": 5.6, "Pd": 20.2, "Pt": 22.0}}, "structure": {"cell": {"a": 5.537, "b": 6.221, "c": 6.262, "alpha": 73.07, "beta": 64.81, "gamma": 78.36}, "sites": [["Mg", "2i", 0.1011, 0.3138, 0.1902], ["Mg", "2i", 0.3371, 0.3123, 0.6547], ["Pd", "1a", 0, 0, 0], ["Pd", "2i", 0.1766, 0.6641, 0.3295], ["Pd", "2i", 0.2505, 0.9964, 0.5018], ["Pd", "2i", 0.389, 0.6557, 0.8412], ["Pt", "1d", 0.5, 0, 0]], "relaxed_in": "r²SCAN", "starting_structure": "a calculated one from the Alexandria database"}, "ground_state": {"method": "r²SCAN", "program": "our DFT code", "energy_above_hull_meV_per_atom": 63, "magnetic_order": "none"}, "run_times": {"this_property": ["Our DFT code, r²SCAN single point with Bader charges (12 atoms, 504 k-points): 34 s on 16 vCPUs (Intel Xeon)."]}}